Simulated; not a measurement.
{"fragment": "SiH3SiH2SiH2", "formula": "Si3H7", "covered_by": "(EtCp)*, 5 in the cell, or 3.4 a nm²", "abbreviations": {"EtCp": "ethylcyclopentadienyl, C7H9"}, "face": "CoSi₂(111)", "about": "Part of a network of reactions for the thermal atomic layer deposition of CoSi2 on itself. The slab was cut from the crystal at rev-vdW-DF2's lattice (a = 5.349 Å), and is 10.7 Å thick, with its lowest 50% of atoms held and Si outermost. In rev-vdW-DF2 it had the lowest surface energy of 18 endings of 9 low-index faces that aren't polar, each in its smallest cell, at chemical potentials midway between those of the film's equilibria with its two neighbouring solids. In rev-vdW-DF2's tests of this slab with Cl, CO and an adatom, a finer k-mesh than the energies' moved an energy of adsorption by up to 0.02 eV (1.6%), a wider cell (where the site was the same) by 0.01 eV (1.2%), and more held layers by 0.09 eV (7.5%), where the percentages are of those energies' mean size.", "method": "Plane-wave PAW DFT in our DFT code. rev-vdW-DF2 made the structures and vibrations, from starts that learned potentials proposed, and r²SCAN+rVV10, optB88-vdW and RPBE are single points on those structures. optB88-vdW is close kin to rev-vdW-DF2, so their agreement shows little. RPBE has no dispersion, so it binds large fragments too weakly, to the slab and to each other. A star marks what is adsorbed. Energies are electronic, with no zero-point energy unless they say so. PET-MAD ran with D3 dispersion. The slab is Co48Si96, with its lowest 72 atoms held, in a cell of 1.49 nm² by 30 Å, with a dipole correction. Its k-mesh is 2×2 shifted for structures and 3×3 shifted for energies, which are extrapolated from a Gaussian smearing of 0.2 eV. Each energy had a search for lower electronic states. rev-vdW-DF2's also tested for a magnet, and the other methods have spin only where it found one. In a bond or a structure the slab's atoms are marked (s) and the layer's (l), and z is from the slab's highest atom under the layer alone. Atoms count as bonded within 1.22 times the sum of their covalent radii plus 0.1 Å, and hollows of different stacking aren't told apart. Wavenumbers are with the slab held still, so by the reduced mass the stretch of a bond to one of its atoms is too low, by up to about half where that atom is much the lighter. The layer is held still too, so the stretch of a heavy atom's bond to one of its light atoms can be several times too low. The layer's copies are spectators, and whatever the equation names is added to them. Every structure has that same count, which stay whole on the slab but are arranged anew, and its energy is taken against the layer alone, as its own search arranged it, which needn't be the lowest way. What is added can squeeze the spectators into the rest of a small cell, which can cost more than on a wide face at this coverage. Only a metal atom that is added, bare or in a complex, may bond to spectators, and not if one of its ligands is their like. Any other bond to one counts as another species, and so as another step. Whether such a layer would form, or last at a process's temperature, isn't tested here.", "the_layer_alone_in_rev-vdW-DF2": {"copies_by_their_bonds": {"C to 1 Co and 1 Si (×2); C to 1 Si": 1, "C to 1 Co and 1 Si; C to 1 Si (×2)": 1, "C to 1 Co; C to 1 Co and 1 Si; C to 1 Si": 1, "C to 1 Co; C to 1 Si (×2)": 1, "C to 1 Si": 1}}, "known_errors": ["Against 9 binding energies of H, O and small molecules on Ru, Rh and Ir, derived from measurements, the mean absolute error was 0.33 eV (29% of the mean size) in rev-vdW-DF2, 0.49 (43%) in r²SCAN+rVV10, 0.33 (29%) in optB88-vdW and 0.29 (25%) in RPBE. In rev-vdW-DF2, all of them were too strong. RPBE's error is mostly that of NH₃ and two alkanes, which it binds too weakly or not at all. In rev-vdW-DF2, 7 differences between them of over 0.2 eV (0.61 on average) were 25% off, and 100% had the right sign. So rev-vdW-DF2 missed our pass mark (0.2 eV and 25%, with differences under 50% off and 85% right in sign). Trends between faces are barely tested. No measured case had a halogen, a precursor or a large ligand, or was on Mo or a compound.", "That check is of clean faces. Among spectators only two values were checked, water's binding among O on Ru and CO's barrier to burning among O on Rh (with 0.44 of a layer, against the measured 0.5), and the mean absolute error was 0.18 eV (20% of the mean size) in rev-vdW-DF2, 0.33 (37%) in r²SCAN+rVV10, 0.18 (21%) in optB88-vdW and 0.27 (30%) in RPBE. These are too few for a pass.", "A lower arrangement may exist. A fragment that is no step's reactant has seldom had such a start.", "Of 161 random states and tops on covered faces, a search twice as long from another seed found one lower by over 0.1 eV for 29 (18%), by 1.12 eV at most, and only a higher one for 25. It found one for 1 of the 2 that had none.", "In 14 random cases with no spin in the narrower cells, VASP's r²SCAN+rVV10 gave the saddles' heights over their two ends within 0.008 eV of this program's on average (1.0% of their mean size), and 0.04 eV at worst."], "search": "The learned potential PET-MAD relaxed 68 starts, and then 32 changes to the lowest. Some were set aside, as two spectators came within bonding distance (16 starts); it bonded to a spectator (11 starts); a spectator rose out of contact with the slab (8 starts); it broke up (2 starts); a spectator broke up (1 start). Another learned potential relaxed the lowest again. DFT relaxed 3 of the proposed structures.", "reaction": "3 SiH4(g) → SiH3SiH2SiH2* + 2.5 H2(g)", "its_energy_eV": {"covered": {"rev-vdW-DF2": 0.22, "r²SCAN+rVV10": -0.07, "optB88-vdW": 0.32, "RPBE": 1.59, "range": "1.66 eV, 302% of their mean size (0.39 eV without RPBE)", "signs": "differ"}, "clean": {"rev-vdW-DF2": -1.04, "r²SCAN+rVV10": -1.11, "optB88-vdW": -0.97, "RPBE": -0.09}}, "rise_from_the_clean_face_eV": {"rev-vdW-DF2": 1.26, "r²SCAN+rVV10": 1.05, "optB88-vdW": 1.28, "RPBE": 1.68, "range": "0.63 eV, 48% of their mean size (0.23 eV without RPBE)", "signs": "agree"}, "in_rev-vdW-DF2": {"bonded": "Si to 1 Co and 1 Si", "bonded_on_the_clean_face": "Si to 1 Co and 2 Si", "bonds_to_the_slab_Å": {"Si1–Co(s)": [2.33], "Si1–Si(s)": [2.61]}, "own_bonds_Å": {"Si1–H2": 1.52, "Si1–H3": 1.53, "Si1–Si4": 2.38, "Si4–H5": 1.5, "Si4–H6": 1.5, "Si4–Si7": 2.35, "Si7–H8": 1.49, "Si7–H9": 1.5, "Si7–H10": 1.5}, "bader_charge_e": -0.1, "bader_charges_e": {"Si1": 1.29, "Si4": 1.22, "Si7": 1.89}, "work_function_eV": {"the_layer_alone": 3.71, "with_it": 3.93}, "wavenumbers_cm-1": "50 57 74 107 126 129 202 224 387 406 423 426 475 510 606 641 705 735 844 895 907 912 925 1951 1989 2083 2128 2135 2142 2155", "to_the_nearest_spectators_Å": ["Si4–H(l) 2.74", "H9–H(l) 2.93", "Si4–H(l) 3.00"], "structure_Å": "Si1 0.00 0.00 1.61; H2 -0.94 1.15 1.94; H3 1.30 0.69 2.02; Si4 -0.30 -1.18 3.66; H5 0.79 -2.12 4.06; H6 -1.57 -1.97 3.75; Si7 -0.55 0.56 5.21; H8 0.53 1.59 5.07; H9 -1.86 1.24 4.96; H10 -0.55 0.08 6.63; Co(s) -0.04 -0.56 -0.65; Si(s) 1.12 1.39 -0.29; H(l) -2.36 -1.71 1.93; H(l) -2.06 3.84 3.63; H(l) -0.46 -4.17 3.89"}, "notes": ["Some of the clean face's values are from a cell of another width."], "doubts": ["Some of these results are doubtful; see the notes after them."], "notes_on_the_results": {"doubts": ["SiH3SiH2SiH2* on the clean face has a pose 0.38 eV lower in rev-vdW-DF2 that counts as broken, though its Si–H distance is only 2.06 Å, so its energy depends on where a bond is taken to end.", "In rev-vdW-DF2 2 of 4 starts of SiH3SiH2SiH2* on the clean face didn't stay as they were. The lowest of those became SiH3SiHSiH2* + H*, 0.38 eV below the given state, which may be short-lived."]}, "run_times": ["a search for a fragment's layers with the learned potential PET-MAD (272 atoms): 11,290 s on 16 vCPUs (AMD EPYC).", "anneals by molecular dynamics, and relaxations with a learned potential, and not DFT (224 atoms): 123 s on one shared H100.", "relaxations with a learned potential, and not DFT, 2 runs (224 to 234 atoms): 2 s each on one shared H100.", "rev-vdW-DF2 relaxation of a slab in our DFT code, 7 runs (224 to 234 atoms): 333 to 926 s each on 16 vCPUs (AMD EPYC, Intel Xeon).", "rev-vdW-DF2 single point on a slab in our DFT code, with a search for lower electronic states, 3 runs (224 to 234 atoms): 294 to 541 s each on 32 vCPUs (AMD EPYC, Intel Xeon).", "a search for a fragment's poses with the learned potential PET-MAD (154 atoms): 644 s on 16 vCPUs (AMD EPYC).", "a search for a fragment's poses among spectators with the learned potential PET-MAD (234 atoms): 3,083 s on 16 vCPUs (Intel Xeon).", "r²SCAN+rVV10 single point on a slab in our DFT code, with a search for lower electronic states, 2 runs (224 to 234 atoms): 232 to 438 s each on 32 vCPUs (AMD EPYC).", "optB88-vdW single point on a slab in our DFT code, with a search for lower electronic states, 2 runs (224 to 234 atoms): 61 to 71 s each on 32 vCPUs (AMD EPYC).", "RPBE single point on a slab in our DFT code, with a search for lower electronic states, 2 runs (224 to 234 atoms): 40 to 47 s each on 32 vCPUs (AMD EPYC).", "rev-vdW-DF2 single point on a slab in our DFT code, with a search for lower electronic states (224 atoms): 77 s on 16 vCPUs (Intel Xeon).", "rev-vdW-DF2 force constants of an adsorbate by finite differences in our DFT code, 2 runs (234 atoms): 948 to 2,848 s each on 16 vCPUs (AMD EPYC, Intel Xeon)."]}